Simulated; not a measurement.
{"formula": "YScIn2", "space_group": "Pmmm", "property": "orbital make-up of the electronic states", "method": {"name": "r²SCAN, with Löwdin's projections of the states", "program": "our DFT code", "known_error": "In our tests on 61 crystals, our DFT code and VASP agreed within 0.05 eV on a centre and 1 point on a share nine times in ten, but another choice of orbitals often changes a share by 10 to 60% of itself, and typically moves a centre by 0.1 eV, or by 0.3 for an early metal's d and 0.7 for a metal's p."}, "notes": ["Our DFT code projects the states on free atoms' orbitals, made orthogonal by Löwdin's method, and our own script averages over energy, so counts and shares are approximate.", "A shell's centre is the mean energy of the middle 80% of its filled states, over all its element's atoms, and its marks are the means around their 10% and 90% points. Its count includes its share of the bonds, so a formally empty shell has one too.", "Energies are from the Fermi level, and states are counted down to −17 eV. A shell may have gaps between its marks, so its centre is a mean and needn't be a level. Weight in a distant band can pull a mark far out, and the centre too.", "Densities of states are of both spins, and are converged to about 5%, except beside narrow peaks and in dips. Those at the Fermi level are averaged over about 0.1 eV, so beside a steep edge they take in its tail.", "The rest of the states lies in shells that aren't named, such as most elements' outer s, or in no orbital, as between the atoms. Most metals' empty p shells aren't projected on, so their neighbours' counts and shares take in part of that weight.", "The d shells of Y and Sc are wide enough to take in part of the neighbours' states, so their weight in the filled states and at the Fermi level can be too high.", "These states are calculated without spin–orbit coupling, which would split In 5p.", "The remaining notes are on the crystal's structure and ground state.", "r²SCAN can give a metal moments that are too large, or that the real one lacks, and can choose the wrong order."], "caution": "The crystal's structure or ground state is in some doubt; see the notes after the results.", "values": {"filled_shells": {"Y 4d": {"electrons_per_atom": 2.2, "centre_eV": -1.88, "lower_mark_eV": -5.4, "upper_mark_eV": -0.4}, "Sc 3d": {"electrons_per_atom": 1.8, "centre_eV": -1.48, "lower_mark_eV": -4.7, "upper_mark_eV": -0.2}, "In 5s": {"electrons_per_atom": 1.1, "centre_eV": -5.9, "lower_mark_eV": -7.8, "upper_mark_eV": -3.0}, "In 5p": {"electrons_per_atom": 2.3, "centre_eV": -2.4, "lower_mark_eV": -5.9, "upper_mark_eV": -0.8}}, "states_at_the_fermi_level_per_eV_per_atom": 0.55, "mean_states_per_eV_per_atom_in_ranges_from_the_fermi_level": {"−1.5 to 0 eV": 0.62, "−0.3 to 0 eV": 0.44, "0 to 0.3 eV": 0.66, "0 to 1.5 eV": 0.75}, "shares_at_the_fermi_level_percent": {"Sc 3d": 44, "Y 4d": 28, "In 5p": 20, "In 5s": 3, "the rest": 5}, "states_at_the_fermi_level_per_eV_per_atom_of_its_element": {"Y 4d": 0.61, "Sc 3d": 0.96, "In 5s": 0.035, "In 5p": 0.22}}, "structure": {"cell": {"a": 3.314, "b": 4.334, "c": 6.776}, "sites": [["Y", "1a", 0, 0, 0], ["Sc", "1c", 0, 0, 0.5], ["In", "2t", 0.5, 0.5, 0.2692]], "relaxed_in": "r²SCAN", "starting_structure": "a calculated one from the Alexandria database"}, "ground_state": {"method": "r²SCAN", "program": "our DFT code", "energy_above_hull_meV_per_atom": 15, "magnetic_order": "antiferromagnetic"}, "notes_on_the_results": {"notes": ["Within 1.5 eV of the Fermi level the density of states, per eV and atom and averaged over about 0.1 eV, is highest (0.95) at the upper end of that range. Within 1.5 eV of the Fermi level it is lowest (0.39) at −0.25 eV.", "The remaining notes are on the crystal's structure and ground state.", "Learned potentials relaxed some other structures of this formula and put them higher, and DFT didn't calculate them, so one may still be lower."]}, "run_times": {"this_property": ["Our DFT code, r²SCAN single point with density of states (8 atoms, 264 k-points, 1,600-point k-mesh for the density of states, spin-polarised): 39 s on 16 vCPUs (AMD EPYC)."]}}